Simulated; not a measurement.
{"formula": "NdAlO3", "space_group": "R-3c", "property": "relaxed structure and ground state", "method": {"name": "r²SCAN+D3", "program": "our DFT code", "in_general": "The crystal is relaxed with density functional theory in our DFT code, a plane-wave PAW code, using r²SCAN+D3, with spin. That is r²SCAN, a meta-GGA functional, with the D3(BJ) correction for dispersion forces. DFT starts from a learned potential's guess (PET-MAD or PET-OMat) where that lies near the starting structure, and from the starting structure too where the guess goes far. A few collinear magnetic orders are tried wherever a moment survives, and the relaxation keeps the starting symmetry unless such an order lowers it. All this is at 0 K, for perfectly ordered crystals, without zero-point energy, spin–orbit coupling or a Hubbard U. D3 adds an attraction between pairs of atoms, whose strength goes by their elements and their numbers of neighbours. It is used with Becke–Johnson damping and without its three-body term. D4 has one, but its pair terms differ too, since they depend on charges and have other fitted numbers. In the binding between layers, chains or molecules, that difference outweighed the triples in about half of 38 crystals that we compared. For some elements the pairs' strength can change abruptly with the number of neighbours, which put steps of up to 75 meV per atom in the energies of their measured crystals as we scaled the cells. Such steps turned up with Cr, Mn, Fe, Co, Ni, Ge, Mo, Tc, Ru, Pd, In, Sn, W, Re, Tl and Pb, though seldom with some of them.", "caveats": ["Holding 4f in the core leaves false steps in formation energy. Beyond La's own error against measurement, our sesquioxides in plain r²SCAN are bound too weakly by 0.4 eV for each Pr, 0.25 for Nd and 0.1 for Sm, and too strongly by up to 0.1 for Tb to Er and 0.2 for Tm.", "The steps are smaller in alloys. The energy above competing phases mostly cancels these steps. A frozen 4f shell overstates the lanthanides' contraction. In our r²SCAN tests against measured cells, insulators' volumes were typically 2% too large with Pr or Nd and 1 to 2% too small with Dy to Tm, against 0.5% too large with Y, La or Lu.", "Our PAW files hold the 4f electrons of Nd in the core, as those of a trivalent ion, so its 4f moments and levels are left out unless a method treats that shell by name."]}, "notes": ["Nd is calculated as trivalent, with its 4f electrons held in the core, so their moment and levels are left out. Its PAW file is pslibrary's, regenerated by Quantum ESPRESSO 7.5's atomic code with an added f projector that was set by agreement with VASP.", "Holding 4f in the core leaves false steps in formation energy. Beyond La's own error against measurement, our sesquioxides in plain r²SCAN are bound too weakly by 0.4 eV for each Pr, 0.25 for Nd and 0.1 for Sm, and too strongly by up to 0.1 for Tb to Er and 0.2 for Tm. Gd's and Lu's, with 4f in the valence, are 0.15 and 0.2 too weak on that scale. The steps are smaller in alloys. The energy above competing phases mostly cancels these steps. A frozen 4f shell overstates the lanthanides' contraction. In our r²SCAN tests against measured cells, insulators' volumes were typically 2% too large with Pr or Nd and 1 to 2% too small with Dy to Tm, against 0.5% too large with Y, La or Lu."], "structure": {"cell": {"a": 5.318, "c": 12.874}, "sites": [["Nd", "6a", 0, 0, 0.25], ["Al", "6b", 0, 0, 0], ["O", "18e", 0.4524, 0, 0.25]], "relaxed_in": "r²SCAN+D3", "starting_structure": "a calculated one from the Materials Project", "before_relaxation": {"space_group": "R-3c", "cell": {"a": 5.331, "c": 12.89}, "sites": [["Nd", "6a", 0, 0, 0.25], ["Al", "6b", 0, 0, 0], ["O", "18e", 0.4509, 0, 0.25]]}}, "values": {"volume_Å3_per_atom": 10.51, "density_g_per_cm3": 6.93, "formation_energy_eV_per_atom": -3.636, "band_gap_eV": 4.75, "least_direct_gap_eV": 4.78, "magnetic_order_without_4f_moments": "none"}, "notes_on_the_results": {"notes": ["Relaxed NdAlO₃: space group R-3c, 10 atoms in the primitive cell, 10.51 Å³ per atom, 6.93 g/cm³", "Neighbours: Nd has 12 O (3 at 2.41, 6 at 2.65 and 3 at 2.91 Å) [NdO₁₂ cuboctahedron]. Al has 6 O at 1.89 Å [AlO₆ octahedron]. O has 2 Al at 1.89 Å (165° apart) and 4 Nd (1 at 2.41, 2 at 2.65 and 1 at 2.91 Å). The shortest Nd–Al distance is 3.22 Å, Nd–Nd 3.75 Å and Al–Al 3.75 Å.", "Formation energy: −3.636 eV per atom, from double hcp Nd (space group P6_3/mmc), fcc Al (space group Fm-3m) and O₂ molecules.", "Magnetism: no moments survive from a start with parallel spins. Nd's 4f moment is left out, since its 4f electrons are held in the core.", "Band gap (r²SCAN+D3): 4.75 eV, indirect, from the zone-boundary point k = (0, 0.5, 1) to Γ. The least direct gap is 4.78 eV, at Γ. Here k is in the reciprocal axes of the conventional cell."]}, "run_times": {"this_calculation": ["Our DFT code, r²SCAN+D3 single point, 2 runs (10 atoms): 3 s (7×7×7 k-mesh) and 5 s (108 k-points, spin-polarised) on 4 vCPUs (AMD EPYC).", "Our DFT code, r²SCAN+D3 relaxation (10 atoms, 108 k-points, 6 steps): 8 s on 4 vCPUs (AMD EPYC).", "Our DFT code, r²SCAN+D3 single point with band energies, 2 runs (10 atoms, 108 k-points): 2 s (bands at 16 k-points) and 3 s (bands at 66 k-points) on 4 vCPUs (AMD EPYC).", "s-dftd3, D3 dispersion energies at several volumes (10 atoms): 1 s on 4 vCPUs (Intel Xeon).", "Together these used 88 vCPU-seconds."]}}